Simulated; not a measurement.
{"formula": "Al2O3", "space_group": "R-3c", "property": "point defect", "of": {"defect": "Ta on Al's site"}, "method": {"name": "r²SCAN supercell at one k-point, searched from several starting structures in PBEsol, relaxed in VASP, given its energies by single points in our DFT code, corrected for its size, and set against HSE06's band edges, with VASP's changes of energy in a larger supercell of 190 atoms", "program": "VASP 6.6.1 for the supercells' structures, with our DFT code for their energies, our DFT code for the band edges and the permittivity, and pydefect 0.10.1 for the correction", "known_error": "Twenty-nine levels of Ti to Cu, nearly all in tetrahedral semiconductors, were 0.2 eV from measured ones on average, but both in gaps of over 3.5 eV were 0.8 too high; formation energies were 0.5 eV off for Schottky and Frenkel pairs, nearly all in halides, and a like calculation of neutral oxygen vacancies was 0.8 eV off; those tests had no larger supercell and no 4d or 5d guest. All those tests but the oxygen vacancies' had VASP's energies for the supercells, and not our DFT code's. The cells weren't relaxed again in our DFT code, which would usually change the energies only slightly. A capture's relaxation and emission peak are more sensitive to that."}, "notes": ["Charges from +2 to −4 were calculated, in a supercell of 80 atoms whose images lie 9.5 Å apart. There, at one mean-value k-point, away from Γ, VASP relaxed 37 defect structures with PBEsol, and then, with r²SCAN, the best at each charge that the defect held. A relaxation stops, often at its first step in the second functional, once it is predicted to gain under 4 meV more in the first or 8 meV in the second, and that gain is counted. One that runs out of steps may have up to 50 meV left. The size correction (after Kumagai and Oba) uses a static permittivity of 9.3 to 11.3 by axis.", "Spin–orbit coupling is left out, though it is strong in the 5d shell of Ta, so any level or spin that involves that shell is less sure.", "The remaining notes are on the crystal's structure and ground state.", "The gap in r²SCAN is typically 20 to 30% too narrow, by our tests."], "caution": "Some of these results are doubtful; see the notes after them.", "values": {"host_band_gap_eV": 8.09, "stable_charges": [2, 1, 0, -1, -2], "transition_levels": [{"charges": "+2/+1", "above_valence_band_eV": 4.58, "below_conduction_band_eV": 3.51}, {"charges": "+1/0", "above_valence_band_eV": 5.63, "below_conduction_band_eV": 2.46}, {"charges": "0/-1", "above_valence_band_eV": 6.88, "below_conduction_band_eV": 1.21}, {"charges": "-1/-2", "above_valence_band_eV": 7.87, "below_conduction_band_eV": 0.22}], "formation_energy_with_fermi_level_at_valence_band_top_eV": {"+2": -6.21, "+1": -1.63, "0": 4.01, "-1": 10.89, "-2": 18.76, "-3": 27.3, "-4": null}, "formation_energy_with_fermi_level_in_mid_gap_eV": 1.89, "growth_for_these_energies": {"favours_the_defect": "most", "chemical_potentials_from_elements_at_0_K_eV": {"Ta": -0.05, "Al": -1.71}, "in_equilibrium_with": ["solid Al₂Ta₆O₁₁ from our own calculations", "solid AlTaO₄ from the Materials Project"]}, "unpaired_electrons": {"+2": 0, "+1": 1, "0": 2, "-1": 3, "-2": 2}, "capture_of_a_carrier": {"charge_before": 1, "captures": "hole", "zero_phonon_line_eV": 4.58, "relaxation_energy_eV": 1.19, "mean_phonon_energy_meV": 93, "huang_rhys_factor": null, "classical_barrier_to_nonradiative_capture_eV": null, "emission_peak_if_radiative_eV": 3.39, "emission_width_at_300_K_eV": 0.8}}, "structure": {"cell": {"a": 4.759, "c": 12.995}, "sites": [["Al", "12c", 0, 0, 0.1481], ["O", "18e", 0.3064, 0, 0.25]], "relaxed_in": "r²SCAN", "starting_structure": "a measured one from the Crystallography Open Database"}, "ground_state": {"method": "r²SCAN", "program": "our DFT code", "energy_above_hull_meV_per_atom": 0, "magnetic_order": "none"}, "notes_on_the_results": {"notes": ["Aligned by the mean electrostatic potential, HSE06's valence-band top lies 0.89 eV below r²SCAN's, and its conduction-band bottom 0.05 eV above r²SCAN's, whose gap is 7.16 eV with the supercell's settings. Unless it is said below, a deep level stays put while those edges move, so its depth changes by that edge's shift.", "The formation energies and levels are from single points in our DFT code with r²SCAN, at the same k-point, on the structures that VASP relaxed: the perfect cell's and the defect's at charges of +2, +1, 0, −1, −2, −3 and −4. The elements' energies are our DFT code's too, as the chemical potentials are. The structures, the spins, the orbitals that decide which states count, the changes in the larger supercell and the relaxation that follows a capture are VASP's. So are r²SCAN's own gap and band edges above, and the energy by which the perfect crystal traps a carrier, which therefore compares only roughly with the energies here.", "With r²SCAN, VASP also relaxed the states that are stable or nearly so in a larger supercell, of 190 atoms whose images lie 12.7 Å apart, and corrected them likewise. That changed their energies by −0.03 eV at +2, −0.01 eV at +1, −0.06 eV at 0, −0.14 eV at −1 and −0.02 eV at −2. The results include those changes, while the structures, the relaxation that follows a capture and any other state's energy are the first cell's. Counting from the valence-band top, the first cell alone gave (+2/+1) at 4.56 eV; (+1/0) at 5.69 eV; (0/−1) at 6.96 eV; (−1/−2) at 7.75 eV. A still larger cell might move (−1/−2) by up to as much again, either way.", "At a charge of +2, it has 6 O at 1.90 to 2.04 Å, where Al had 6 O at 1.86 to 1.97 Å. At a charge of +1, with one unpaired electron and 87% of the atoms' spin on one Ta, it has 6 O at 1.92 to 2.10 Å, where Al had 6 O at 1.86 to 1.97 Å. At a charge of 0, with two unpaired electrons and 89% of the atoms' spin on one Ta, it has 6 O at 2.02 to 2.15 Å, where Al had 6 O at 1.86 to 1.97 Å. At a charge of −1, with three unpaired electrons and 89% of the atoms' spin on one Ta, it has 6 O at 2.11 to 2.18 Å, where Al had 6 O at 1.86 to 1.97 Å. At a charge of −2, with two unpaired electrons and 88% of the atoms' spin on one Ta, it has 6 O at 2.10 to 2.22 Å and 1 Al at 2.55 Å, where Al had 6 O at 1.86 to 1.97 Å, and one Al atom has moved 1.1 Å towards the defect's site.", "At a charge of +1 the defect can capture a hole from the valence-band top, which frees 4.58 eV. The atoms then move, by 1.2 amu^½ Å in mass-weighted distance, and give 1.19 eV to phonons, so the emission peaks at 3.39 eV. Of that relaxation, 0.46 eV is the correction for the cell's size, mostly for the ions' polarisation beyond it. The motion and its forces are only those within the cell. By the forces that set off that motion, the phonons' mean energy is 93 meV. That makes the band 0.78 eV wide at half its height in the cold, and 0.80 eV at 300 K. The classical barrier to capture and the Huang–Rhys factor are too sensitive to the small forces that were left on the initial structure to be given. Any error in HSE06's gap passes into these energies. Stiff modes rule the phonons' mean energy, so a Huang–Rhys factor made from it would be a lower bound. This isn't the light of a transition within Ta's own d or f shells, which wasn't calculated. The hole is taken from its band's edge, though by this method it first traps itself in this crystal, by 0.81 eV, which would lower the zero-phonon line by as much. In our tests in GaN, this method's emission peaks were 0.15 to 0.9 eV too low.", "Where Ta has a partly filled d or f shell, its levels are less sure, since r²SCAN misplaces such a shell. That near the conduction-band bottom, and at so high a charge, (−1/−2) may not lie in the gap at all, given the error of the correction for the cell's size.", "O₂ is taken as no richer than at 1000 K and 1 bar, and all else is at 0 K. With the Fermi level less than 3.10 eV above the valence-band top its energy is below zero, so it would form until it had pushed the Fermi level back.", "The size correction reaches 3.0 eV in the first supercell, so the energy at a charge of −4 is less sure. Each charge's spin was chosen at a k-point that splits degenerate levels, and in PBEsol unless another came close there, so a higher one may be the true one. Only the nearest neighbours are listed, so longer bonds may be left out. HSE06 often makes so wide a gap too narrow, by a few tenths of an eV or, in the widest, by over 2 eV, so levels may lie further from one edge or both than is given, and one just inside the true gap may be missed. The edges' error also passes into the formation energies of charged states, and of those with a shallow or localised carrier.", "The functionals r²SCAN and HSE06 agree that this defect can turn positive (a donor level) or negative (an acceptor level), and that it is stable at a charge of +2, +1, 0, −1 and −2. A level counts here however deep it is, and needn't dope the crystal. Of the levels that can be compared, (+2/+1) differs most: r²SCAN and HSE06 put it 57% and 54% of the way up their gaps, and differ by 3% of the gap. These results aren't independent: the hybrid starts from r²SCAN's structures and spins and tries no other charge, and r²SCAN takes HSE06's band edges. The defect wasn't calculated in DD-RSH-CAM. The programs differ too, since r²SCAN's energies are our DFT code's and a hybrid's are VASP's, which can account for part of any disagreement. In r²SCAN, the two programs put this defect's levels up to 0.05 eV apart, or 0.7% of the gap.", "At one or more charges, the potentials at the distant atoms, on which the correction for the supercell's size is aligned, disagree among themselves. So that correction is unusually uncertain there, and the values that it's likeliest to spoil aren't given."]}, "run_times": {"this_property": ["Our DFT code, r²SCAN single point, 9 runs: from 6 s (10 atoms, 100 k-points) to 39 s (80 atoms, 1 k-point) on 4 vCPUs (Intel Xeon), summing to 2.8 min.", "Our DFT code, HSE06 single point with band energies (10 atoms, 4×4×4 k-mesh, bands at 1 k-point): 9 s on 16 vCPUs (AMD EPYC).", "Our DFT code, r²SCAN single point with band energies (10 atoms, 6×6×6 k-mesh, bands at 4 k-points): 5 s on 4 vCPUs (Intel Xeon).", "Our DFT code, r²SCAN DFPT Γ-point phonons, permittivity and Born charges with their ground state (10 atoms, 100 k-points, further k-points of its own for the field's response): 9 s on 16 vCPUs (AMD EPYC).", "pydefect, finite-size charge corrections, 40 runs: 2 to 4 s each on 4 vCPUs (AMD EPYC), summing to 1.9 min.", "Its runs, timed or not, include those on the perfect crystal, and any on an element, but not those behind its hull of competing phases."]}}